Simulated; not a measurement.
{"formula": "RbBiBr4", "space_group": "C2/c", "property": "refractive index and optical absorption", "method": {"name": "r²SCAN with spin–orbit coupling, by independent particles, with the shift that would give HSE06's gap without the coupling, and without excitons, local fields or phonons", "program": "dft", "known_error": "In our tests it missed 15 measured gaps of compounds of Tl, Pb or Bi by 0.4 eV on average, mostly too low, and eight refractive indices were 4% too high."}, "notes": ["Each transition is smeared by 0.1 eV, which limits how well an onset is placed.", "The remaining notes are on the crystal's structure and ground state.", "Without spin–orbit coupling, the gap in r²SCAN+rVV10 of a compound of Pb, Bi or Po can be far wider than the real one, as it is in PbTe and Bi₂Te₃.", "With spin–orbit coupling a gap in r²SCAN+rVV10 is usually too narrow, so it needn't be nearer the real one than the gap without."], "caution": "The crystal's structure or ground state is in some doubt; see the notes after the results.", "structure": {"cell": {"a": 7.78, "b": 19.405, "c": 6.576, "beta": 107.85}, "sites": [["Rb", "4e", 0, 0.1859, 0.25], ["Bi", "4e", 0, 0.4295, 0.25], ["Br", "8f", 0.2231, 0.4518, 0.6809], ["Br", "8f", 0.2377, 0.33, 0.1946]], "relaxed_in": "r²SCAN+rVV10", "starting_structure": "a calculated one from the Alexandria database"}, "values": {"refractive_index_at_long_wavelengths": 2.03, "electronic_permittivity": 4.12, "refractive_index_at_589_nm": 2.18, "refractive_index_at_589_nm_by_polarisation": {"at 27° from a": 2.15, "along b": 2.19, "at 45° from c": 2.2}, "birefringence_at_long_wavelengths": 0.048, "birefringence_at_589_nm": 0.047, "abbe_number": 7.4, "onset_of_direct_absorption_at_1_per_μm_eV": 3.05, "onset_above_band_gap_eV": 0.06, "onset_of_direct_absorption_at_10_per_μm_eV": 3.07, "direct_absorption_at_589_nm_per_μm": 0, "efficiency_of_an_ideal_solar_cell_0.5_μm_thick_by_direct_absorption_percent": 4.0}, "ground_state": {"method": "r²SCAN+rVV10", "program": "dft", "energy_above_hull_meV_per_atom": 40, "magnetic_order": "none"}, "notes_on_the_results": {"notes": ["Every transition is moved up by 0.45 eV, which without the coupling would make the least direct gap 4.10 eV, as in HSE06. The coupling narrows r²SCAN's least direct gap by 1.05 eV, to 2.59 eV, which the shift makes 3.05 eV. It narrows r²SCAN's band gap by 1.09 eV, and the same change turns the 4.07 eV in HSE06 into 2.99 eV.", "Up to 10 eV, the mean ε₂, smoothed by 0.1 eV, has peaks of 3.7 at 3.7 eV, 4.5 at 5.0 eV and 4.3 at 5.9 eV.", "Sunlight (AM1.5G) offers 1.9 mA/cm² above the band gap of 2.99 eV, of which a film 500 nm thick on a mirror, with no reflection at its front, absorbs 1.6 by direct transitions. With only the radiative loss of a perfect absorber with that gap, a film's efficiency would be 4.0%.", "Without the coupling, by the same functional and shift, absorption would reach 1 per μm at 4.10 eV, which is 0.03 eV above its band gap of 4.07 eV; the index at 589 nm would be 2.07; the Abbe number would be 14.2; a film's efficiency would be 0.0%.", "The remaining notes are on the crystal's structure and ground state.", "The crystal's relaxation moved far from the starting structure."]}, "run_times": {"this_property": ["r²SCAN single point, 2 runs (12 atoms): 11 s (20 k-points) and 47 s (80 k-points) on 4 vCPUs (Intel Xeon).", "r²SCAN single point with band energies, 3 runs (12 atoms, 20 k-points): from 12 s (bands at 63 k-points) to 20 s (bands at 82 k-points) on 16 vCPUs, summing to 44 s.", "HSE06 single point with band energies (12 atoms, 15 k-points, bands at 11 k-points): 34 s on 16 vCPUs (Intel Xeon).", "r²SCAN+SOC single point with band energies (12 atoms, 20 k-points, with a search for the band edges over many further k-points): 12 s on 16 vCPUs (AMD EPYC).", "r²SCAN+SOC single point with independent-particle optics (12 atoms, 75 k-points, 600-point k-mesh for the optics, 262 bands): 5.8 min on 16 vCPUs (AMD EPYC).", "r²SCAN single point with independent-particle optics (12 atoms, 75 k-points, 600-point k-mesh for the optics, 131 bands): 97 s on 16 vCPUs (Intel Xeon).", "r²SCAN single point with independent-particle optics (12 atoms, 40 k-points, 131 bands, k·p interpolation between the k-points): 1.7 min on 4 vCPUs (Intel Xeon).", "Together these used 2.6 vCPU-hours."]}}